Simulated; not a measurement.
{"formula": "Mg2HgCdS4", "space_group": "I-42m", "property": "Seebeck coefficient against doping and temperature", "of": {"carriers": "holes"}, "method": {"name": "Boltzmann equation at a constant relaxation time, on HSE06's bands with spin–orbit coupling, as our own script fitted them to its levels and r²SCAN's", "program": "The DFT code and BoltzTraP2 26.3.1"}, "notes": ["BoltzTraP2 interpolated the bands from 112 k-points that symmetry leaves distinct, and misses further points near the edges by about 2 meV.", "Each mass is that of one parabolic band with as many holes and the same conductivity or Seebeck coefficient.", "The values without an axis are for grains of all orientations side by side.", "While one sign of carrier conducts, the coefficient depends on how the relaxation time changes with energy, and not on its length. The second set of values has scattering in proportion to the density of states, which in doped crystals missed measurements by more, nearly always falling short, and sometimes had the wrong sign.", "Doping only moves the Fermi level in the static crystal's bands, which is crude at 10²¹ per cm³. Phonon drag and polarons are left out, and whether the crystal can be so doped or so heated isn't calculated.", "The remaining notes are on the crystal's structure and ground state.", "The gap in r²SCAN is typically 20 to 30% too narrow, by our tests."], "caution": "Some of these results are doubtful; see the notes after them.", "structure": {"cell": {"a": 5.799, "c": 11.475}, "sites": [["Mg", "4d", 0, 0.5, 0.25], ["Hg", "2a", 0, 0, 0], ["Cd", "2b", 0, 0, 0.5], ["S", "8i", 0.2479, 0.2479, 0.3673]], "relaxed_in": "r²SCAN", "starting_structure": "a calculated one from the Alexandria database"}, "values": {"net_doping_per_cm3": [1e+18, 1e+19, 1e+20, 1e+21], "seebeck_coefficient_microvolt_per_K": {"300 K": [580, 384, 203, 83], "600 K": [702, 504, 311, 147], "900 K": [766, 568, 372, 189]}, "seebeck_coefficient_with_scattering_by_density_of_states_microvolt_per_K": {"300 K": [476, 284, 126, 38], "600 K": [605, 408, 220, 78], "900 K": [676, 478, 284, 116]}, "seebeck_coefficient_by_axis_microvolt_per_K": {"a": {"300 K": [581, 385, 204, 82], "600 K": [702, 504, 312, 148], "900 K": [768, 570, 373, 191]}, "c": {"300 K": [576, 380, 200, 85], "600 K": [700, 502, 310, 144], "900 K": [761, 563, 367, 182]}}, "conductivity_over_relaxation_time_1e18_per_ohm_m_s": {"300 K": [0.025, 0.25, 2.4, 22], "600 K": [0.023, 0.23, 2.3, 21], "900 K": [0.021, 0.21, 2.1, 19]}, "conductivity_over_relaxation_time_by_axis_1e18_per_ohm_m_s": {"a": {"300 K": [0.027, 0.27, 2.7, 24], "600 K": [0.025, 0.25, 2.5, 23], "900 K": [0.023, 0.23, 2.3, 21]}, "c": {"300 K": [0.021, 0.21, 2.0, 18], "600 K": [0.019, 0.19, 1.9, 17], "900 K": [0.017, 0.17, 1.7, 15]}}, "fermi_level_below_the_valence_band_top_eV": {"300 K": [-0.1, -0.04, 0.03, 0.16], "600 K": [-0.27, -0.15, -0.02, 0.14], "900 K": [-0.47, -0.29, -0.11, 0.1]}, "conductivity_mass_in_electron_masses": {"300 K": [1.1, 1.1, 1.2, 1.3], "600 K": [1.2, 1.2, 1.2, 1.3], "900 K": [1.4, 1.4, 1.4, 1.5]}, "seebeck_mass_in_electron_masses": {"300 K": [1.9, 2.0, 2.1, 2.9], "600 K": [2.5, 2.5, 2.6, 3.0], "900 K": [2.8, 2.8, 2.8, 2.9]}, "highest_power_factor_over_relaxation_time_1e10_W_per_m_K2_s": {"300 K": 15, "600 K": 46, "900 K": 69}, "doping_at_that_power_factor_per_cm3": {"300 K": 1e+21, "600 K": 1e+21, "900 K": 1e+21}, "seebeck_coefficient_at_that_power_factor_microvolt_per_K": {"300 K": 83, "600 K": 147, "900 K": 189}, "with_a_coefficient_of_at_least_100_microvolt_per_K": {"highest_power_factor_over_relaxation_time_1e10_W_per_m_K2_s": {"300 K": 14}, "doping_at_that_power_factor_per_cm3": {"300 K": 6e+20}, "seebeck_coefficient_at_that_power_factor_microvolt_per_K": {"300 K": 100}}, "gap_of_these_bands_eV": 2.57}, "ground_state": {"method": "r²SCAN", "program": "dft", "energy_above_hull_meV_per_atom": 27, "magnetic_order": "none"}, "notes_on_the_results": {"notes": ["The bands are r²SCAN's, corrected by a fit to HSE06's own levels at 53 k-points. Near the edges the fit misses a point that is left out of it by about 3 meV, on average.", "The bands have a gap of 2.57 eV, against a gap of 2.02 eV in r²SCAN with spin–orbit coupling.", "Within 0.3 eV of their top, the valence bands have maxima at Γ (one valley), at Γ (one valley, 0.03 eV lower) and at Γ (one valley, 0.23 eV lower).", "The highest power factor is sought among the dopings of 10¹⁷ to 10²¹ per cm³ that give the coefficient the carriers' own sign, and leave the Fermi level within 0.5 eV of the gap. At 300, 600 and 900 K it is still rising at one of those limits. At 300 K its coefficient is under 100 μV/K in size, so the carriers' own conduction of heat would leave a poor thermoelectric."], "on_the_method": {"known_error": "In our only tests with gaps over 1 eV in r²SCAN, on three oxides and TiCoSb, whose gaps reach 2.2 eV, it fell short of all 14 measured coefficients, typically by a third."}}, "run_times": {"this_property": ["r²SCAN+SOC single point with band energies, 3 runs (8 atoms, 75 k-points): from 13 s (bands at 27 k-points) to 28 s (bands at 37 k-points) on 16 vCPUs, summing to 63 s.", "r²SCAN+SOC single point with band energies (8 atoms, 75 k-points, bands at 5 k-points): 18 s on 4 vCPUs (AMD EPYC).", "Gaussian-process model of a hybrid's correction to the bands, 3 runs: 1 to 2 s each on 4 vCPUs (AMD EPYC), summing to 4 s.", "HSE06+SOC single point with band energies, 2 runs (8 atoms, 16 k-points, light settings): 3.1 min (bands at 20 k-points) and 3.6 min (bands at 28 k-points) on 16 vCPUs (AMD EPYC).", "BoltzTraP2, band interpolation and Boltzmann transport (8 atoms, 14 bands, 112 irreducible k-points): 6 s on 4 vCPUs (Intel Xeon).", "BoltzTraP2, band interpolation and search for valleys (8 atoms, 14 bands, 112 irreducible k-points): 3 s on 4 vCPUs (AMD EPYC).", "Together these used 2.1 vCPU-hours."]}}